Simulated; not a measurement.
{"formula": "Mn2ZnAs2", "space_group": "C2/m", "property": "relaxed structure and ground state", "method": {"name": "BLYP", "program": "dft", "in_general": "The crystal is relaxed with density functional theory in a plane-wave PAW code, using BLYP, a GGA functional, with spin. DFT starts from a learned potential's guess (PET-MAD or PET-OMat) where that lies near the starting structure, and from the starting structure too where the guess goes far. A few collinear magnetic orders are tried wherever a moment survives, and the relaxation keeps the starting symmetry unless such an order lowers it. All this is at 0 K, for perfectly ordered crystals, without zero-point energy, spin–orbit coupling, a Hubbard U or long-range dispersion forces.", "caveats": ["This follows a structure of 1991, with all the Zn in octahedra. The real crystal may have Zn and Mn mixed."]}, "caution": "Some of these results are doubtful; see the notes after them.", "structure": {"cell": {"a": 7.44, "b": 4.345, "c": 7.525, "beta": 109.79}, "sites": [["Mn", "4i", 0.349, 0, 0.6254], ["Zn", "2a", 0, 0, 0], ["As", "4i", 0.2816, 0, 0.2756]], "relaxed_in": "BLYP", "starting_structure": "a calculated one from the Materials Project", "before_relaxation": {"space_group": "P-3m1", "cell": {"a": 3.958, "c": 6.418}, "sites": [["Mn", "2d", "1/3", "2/3", 0.3775], ["Zn", "1a", 0, 0, 0], ["As", "2d", "1/3", "2/3", 0.7563]]}}, "values": {"volume_Å3_per_atom": 22.89, "density_g_per_cm3": 4.72, "formation_energy_eV_per_atom": -0.026, "band_gap_eV": 0.0, "magnetic_order": "antiferromagnetic", "net_spin_moment_μB_per_formula_unit": 0.0, "largest_atomic_spin_moment_μB": 3.68}, "notes_on_the_results": {"notes": ["Relaxed Mn₂ZnAs₂: space group C2/m, 5 atoms in the primitive cell, 22.89 Å³ per atom, 4.72 g/cm³", "The crystal began in space group P-3m1 with 5 atoms in the primitive cell, and lost some of that symmetry.", "Neighbours: Mn has 4 As (1 at 2.51 and 3 at 2.59 Å) and 2 Mn at 2.93 Å [MnAs₄ tetrahedron, angles 97 to 114°]. Zn has 2 As at 2.40 Å (180° apart). As has 1 Zn at 2.40 Å and 4 Mn (1 at 2.51 and 3 at 2.59 Å). The shortest Mn–Zn distance is 3.43 Å.", "Formation energy: −0.026 eV per atom, from α-Mn (space group I-43m, taken as ferrimagnetic, unlike the real metal), hcp Zn (space group P6_3/mmc) and grey As (space group R-3m).", "Magnetism: antiferromagnetic, with no net moment. Spins are opposed in all of the Mn–Mn pairs at 2.93 Å and in all at 3.39 Å. The spins form alternating (001) layers, 1.8 to 5.3 Å apart. The moments within atomic spheres, whose radii are about 0.4 of each atom's shortest bond and so grow with it, are Mn ±3.68 μB.", "This is the lowest state found from 22 collinear starts. On one structure from earlier in the search, far from the final one, rougher runs with fewer k-points give the states these energies in meV per Mn, by the share of Mn–Mn pairs that are opposed: all at 3.13 Å and none at 5.73 Å, −165; this order (all at 3.13 Å and all at 5.73 Å), −164; 2/3 at 3.13 Å and 2/3 at 5.73 Å, −139; 1/3 at 3.13 Å and 2/3 at 5.73 Å, −106; parallel, 0. With each relaxed and with the full k-points, this state lies 301 meV per Mn below parallel spins. The order that is lowest in the list ends 113 meV per Mn above this one. The list leaves out further states, from −101 up.", "A start with parallel spins that is relaxed from this order's structure ends 230 meV per Mn above it. So the larger difference holds a change of structure, and isn't counted as a coupling of the spins.", "This order would keep the crystal's symmetry, but gains by a distortion that changes it, to which another order led.", "Band gap (BLYP): none, as the valence and conduction bands overlap, by at least 0.24 eV. The density of states at the Fermi level, averaged over about 0.1 eV, is 0.24 per eV per atom."]}, "run_times": {"this_calculation": ["The learned potential PET-OMat, first guess at the structure, which DFT may not use (5 atoms): 8 s on 4 vCPUs (AMD EPYC).", "BLYP single point, 28 runs: from 4 s (5 atoms, 144 k-points, spin-polarised) to 59 s (5 atoms, 768 k-points, spin-polarised) on 4 vCPUs, summing to 5.0 min.", "BLYP single point, 11 runs (10 atoms, spin-polarised): from 5 s (288 k-points, light settings) to 22 s (432 k-points) on 16 vCPUs, summing to 2.0 min.", "BLYP relaxation, 6 runs (5 atoms, spin-polarised): from 12 s (450 k-points, 5 steps) to 37 s (450 k-points, 8 steps) on 4 vCPUs, summing to 2.7 min.", "BLYP relaxation, 14 runs (spin-polarised): from 7 s (10 atoms, 225 k-points, 7 steps) to 47 s (10 atoms, 200 k-points, 8 steps) on 16 vCPUs, summing to 4.8 min.", "BLYP single point with band energies (5 atoms, 768 k-points, bands at 516 k-points, spin-polarised): 33 s on 16 vCPUs (AMD EPYC).", "BLYP single point with band energies (5 atoms, 768 k-points, bands at 21 k-points, spin-polarised): 60 s on 4 vCPUs (Intel Xeon).", "Together these used 2.5 vCPU-hours."]}}